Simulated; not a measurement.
{"formula": "MgTe2O5", "space_group": "Pbcn", "property": "relaxed structure and ground state", "method": {"name": "PBEsol", "program": "dft", "in_general": "The crystal is relaxed with density functional theory in a plane-wave PAW code, using PBEsol, a GGA functional, with spin. DFT starts from a learned potential's guess (PET-MAD or PET-OMat) where that lies near the starting structure, and from the starting structure too where the guess goes far. A few collinear magnetic orders are tried wherever a moment survives, and the relaxation keeps the starting symmetry unless such an order lowers it. All this is at 0 K, for perfectly ordered crystals, without zero-point energy, spin–orbit coupling, a Hubbard U or long-range dispersion forces."}, "structure": {"cell": {"a": 7.287, "b": 10.667, "c": 5.948}, "sites": [["Mg", "4c", 0, 0.0587, 0.25], ["Te", "8d", 0.1345, 0.3468, 0.0072], ["O", "4c", 0, 0.4438, 0.25], ["O", "8d", 0.1481, 0.0638, 0.5492], ["O", "8d", 0.1916, 0.2069, 0.1899]], "relaxed_in": "PBEsol", "starting_structure": "a measured one from the Crystallography Open Database", "before_relaxation": {"space_group": "Pbcn", "cell": {"a": 7.239, "b": 10.658, "c": 5.988}, "sites": [["Mg", "4c", 0, 0.0567, 0.25], ["Te", "8d", 0.1334, 0.3454, 0.01], ["O", "4c", 0, 0.4375, 0.25], ["O", "8d", 0.1494, 0.0658, 0.5487], ["O", "8d", 0.1906, 0.2054, 0.1816]]}}, "values": {"volume_Å3_per_atom": 14.45, "density_g_per_cm3": 5.16, "formation_energy_eV_per_atom": -1.539, "band_gap_eV": 2.31, "least_direct_gap_eV": 2.31, "magnetic_order": "none"}, "measured": ["Measured at 295 K: a = 7.239 Å, b = 10.658 Å and c = 5.988 Å (Weil, Acta Crystallographica E, 2005; COD 2207243). The relaxed volume is 0.1% larger. In the measured cell, the relaxed fractional coordinates put every atom within 0.07 Å of its measured place."], "notes_on_the_results": {"notes": ["Relaxed MgTe₂O₅: space group Pbcn, 32 atoms in the primitive cell, 14.45 Å³ per atom, 5.16 g/cm³", "Neighbours: Mg has 6 O (2 at 2.07, 2 at 2.08 and 2 at 2.14 Å). Te has 4 O (3 at 1.87 to 2.03 and 1 at 2.34 Å). O1 has 2 Te at 2.03 Å (119° apart). O2 has 1 Te at 1.87 Å and 2 Mg at 2.07 and 2.08 Å. O3 has 2 Te at 1.89 and 2.34 Å and 1 Mg at 2.14 Å. The shortest Mg–Mg distance is 3.23 Å.", "Formation energy: −1.539 eV per atom, from hcp Mg (space group P6_3/mmc), trigonal Te (space group P3_121) and O₂ molecules.", "Magnetism: no moments survive from a start with parallel spins.", "Band gap (PBEsol): 2.31 eV, direct, at Γ."]}, "run_times": {"this_calculation": ["The learned potential PET-MAD, first guess at the structure, which DFT may not use (32 atoms): 9 s on 4 vCPUs (AMD EPYC).", "PBEsol single point, 2 runs (32 atoms): 24 s (80 k-points) and 26 s (24 k-points, spin-polarised) on 4 vCPUs (AMD EPYC).", "PBEsol relaxation (32 atoms, 24 k-points, 8 steps): 7 s on 16 vCPUs (AMD EPYC).", "PBEsol single point with band energies (32 atoms, 24 k-points, bands at 57 k-points): 9 s on 16 vCPUs (AMD EPYC).", "PBEsol single point with band energies, 2 runs (32 atoms, 24 k-points): 16 s (bands at 14 k-points) and 22 s (bands at 10 k-points) on 4 vCPUs (AMD EPYC).", "Together these used 11 vCPU-minutes."]}}